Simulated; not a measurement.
{"formula": "ThCu2", "space_group": "P6/mmm", "property": "optical response and colour of a metal", "method": {"name": "r²SCAN", "program": "dft", "known_error": "In our tests on 21 metals, its reflectance near 633 nm missed the measured one by 4 percentage points in the median, but by 19 to 28 in copper, TiN and AuAl₂, and in an earlier test by 38 in VN."}, "notes": ["The spectrum is that of independent particles, without local fields or spin–orbit coupling. The free electrons' damping isn't calculated, but taken as 0.1 eV. The transitions between bands are smeared by 0.1 eV, and their lifetimes, which would smooth peaks and dips, are left out.", "A reflectance is a flat surface's at normal incidence, and the colour is that of its mirror reflection in daylight. They and ε are means over polarisations. The film is free-standing and has that mean ε, and the sunlight is AM1.5G. The sphere is far smaller than the wavelength, and a value for a range is a mean over photon energy. The dip is the lowest clear local minimum from 390 to 750 nm, and its place is only rough.", "r²SCAN puts the filled d bands of Cu too high, so any transitions from them begin too low, in a true metal by some tenths of an eV.", "The lowest plasmon is taken as the first energy at which ε₁ rises through zero with an ε₂ under 2, or under 5 if that zero is sharp. The strongest peak of energy loss can lie far higher. Over 8 eV ε₁ often grazes zero, so the plasmon can be many eV wide, and another zero could have counted. Its energy hasn't been tested against measurement."], "caution": "The crystal's structure or ground state is in some doubt; see the notes after the results.", "structure": {"cell": {"a": 4.357, "c": 3.502}, "sites": [["Th", "1a", 0, 0, 0], ["Cu", "2d", "1/3", "2/3", 0.5]], "relaxed_in": "r²SCAN", "starting_structure": "a measured one from the Crystallography Open Database"}, "values": {"unscreened_plasma_energy_of_free_electrons_eV": 4.8, "least_unscreened_plasma_energy_over_polarisations_eV": 4.02, "polarisation_of_plasmon_and_onset": "across c", "lowest_plasmon_eV": 13.72, "interband_onset_eV": null, "reflectance_percent": {"450 nm": 42, "550 nm": 72, "633 nm": 73, "650 nm": 74}, "permittivity_at_633_nm": {"ε1": -17, "ε2": 17}, "dip_in_reflectance": {"wavelength_nm": 440, "reflectance_percent": 40}, "interband_ε2": {"0.5 eV": 56, "0.75 eV": 44, "1 eV": 41, "1.25 eV": 45, "1.5 eV": 43, "2 eV": 16, "3 eV": 9.9, "5 eV": 7.5}, "plasmonic_quality_−ε1/ε2_at_633_nm": 1.0, "colour_CIELAB": {"L*": 87, "a*": -6, "b*": 23, "C*": 23}, "sunlight_absorbed_by_an_opaque_piece_percent": 33, "daylight_through_a_10_nm_film_percent": 31, "width_of_hyperbolic_range_eV": 0.0, "absorption_of_a_small_sphere_in_water_um2_per_um3": {"400 to 700 nm": 22, "700 to 1350 nm": 3.3}, "mean_interband_ε2_from_800_to_2500_nm": 45}, "ground_state": {"method": "r²SCAN", "program": "dft", "energy_above_hull_meV_per_atom": 0, "magnetic_order": "none"}, "notes_on_the_results": {"notes": ["The free electrons' plasma energy is 4.80 eV (5.1 across c and 4.0 along c). The plasmon is given for light polarised across c, where the crystal conducts best. That polarisation's ε₁ first rises through zero at 4.73 eV, but with an ε₂ of 6.2 that is too damped to count as a plasmon. The lowest zero that is sharp, or has little loss, is the plasmon at 13.72 eV.", "Up to 8 eV, the mean ε₂ of the transitions between bands has local peaks of 11 at 3.3 eV and 8.5 at 5.2 eV. For light polarised across c, the ε₂ of the transitions between bands is already over 1 at 0.3 eV, the lowest energy that is looked at, so no onset is given. A clear window, in which it stays under 1 just above the plasmon, is looked for only where the plasmon lies under 5 eV.", "At 633 nm, depending on the polarisation, it reflects 70% across c and 79% along c, a contrast of 9 points.", "Between 0.5 and 5 eV, a small sphere of it in water absorbs with its most prominent peak at 2.64 eV, where its cross-section for each volume is 39 μm² per μm³ and ε is −4.9 + 6.9i for the polarisation that absorbs most. By 5 eV that cross-section has risen further, to 56. The sphere's plasmon needs ε₁ near −3.5 and a small ε₂.", "From 2.68 eV to 3.68 eV, ε₁ is negative for one polarisation and positive for another, and that is the widest of several such stretches. But to count as hyperbolic it has to be larger in size than ε₂ in both, and no such range is 0.05 eV wide. Within that stretch it comes nearest at 2.77 eV, where ε is −2.6 + 7.0i across c and 2.9 + 7.5i along c.", "The remaining notes are on the crystal's structure and ground state.", "Learned potentials relaxed some other structures of this formula and put them higher, and DFT didn't calculate them, so one may still be lower."]}, "run_times": {"this_property": ["r²SCAN single point with independent-particle optics (3 atoms, 1,200 k-points, 30 empty bands): 3.6 min on 4 vCPUs (AMD EPYC)."]}}